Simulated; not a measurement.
{"formula": "CaRuAsF", "space_group": "P4/nmm", "property": "orbital make-up of the electronic states", "method": {"name": "r²SCAN, with Löwdin's projections of the states", "program": "our DFT code", "known_error": "In our tests on 61 crystals, our DFT code and VASP agreed within 0.05 eV on a centre and 1 point on a share nine times in ten, but another choice of orbitals often changes a share by 10 to 60% of itself, and typically moves a centre by 0.1 eV, or by 0.3 for an early metal's d and 0.7 for a metal's p."}, "notes": ["Our DFT code projects the states on free atoms' orbitals, made orthogonal by Löwdin's method, and our own script averages over energy, so counts and shares are approximate.", "A shell's centre is the mean energy of the middle 80% of its filled states, over all its element's atoms, and its marks are the means around their 10% and 90% points. Its count includes its share of the bonds, so a formally empty shell has one too.", "What a shell has below the lowest energy that is counted, as in the 2s bands of N, O and F, is left out, so its count can be short.", "Energies are from the Fermi level, and states are counted down to −12 eV, or −17 for As 4s. A shell may have gaps between its marks, so its centre is a mean and needn't be a level. Weight in a distant band can pull a mark far out, and the centre too.", "Densities of states are of both spins, and are converged to about 5%, except beside narrow peaks and in dips. Those at the Fermi level are averaged over about 0.1 eV, so beside a steep edge they take in its tail.", "The rest of the states lies in shells that aren't named, such as most elements' outer s, or in no orbital, as between the atoms. Most metals' empty p shells aren't projected on, so their neighbours' counts and shares take in part of that weight.", "The empty d shell of Ca is projected on for the shares, and not for the counts.", "The d shell of Ca is wide enough to take in part of the neighbours' states, so its weight at the Fermi level can be too high."], "values": {"filled_shells": {"Ru 4d": {"electrons_per_atom": 7.5, "centre_eV": -2.41, "lower_mark_eV": -5.0, "upper_mark_eV": -0.6}, "As 4s": {"electrons_per_atom": 1.6, "centre_eV": -11.68, "lower_mark_eV": -12.3, "upper_mark_eV": -7.0}, "As 4p": {"electrons_per_atom": 3.7, "centre_eV": -3.9, "lower_mark_eV": -5.6, "upper_mark_eV": -1.5}, "F 2p": {"electrons_per_atom": 5.8, "centre_eV": -7.02, "lower_mark_eV": -7.6, "upper_mark_eV": -6.3}}, "states_at_the_fermi_level_per_eV_per_atom": 0.22, "mean_states_per_eV_per_atom_in_ranges_from_the_fermi_level": {"−1.5 to 0 eV": 0.61, "−0.3 to 0 eV": 0.25, "0 to 0.3 eV": 0.19, "0 to 1.5 eV": 0.19}, "shares_at_the_fermi_level_percent": {"Ru 4d": 77, "As 4p": 13, "Ca 3d": 6, "the rest": 4}, "states_at_the_fermi_level_per_eV_per_atom_of_its_element": {"Ca 3d": 0.054, "Ru 4d": 0.69, "As 4s": 0.001, "As 4p": 0.12, "F 2p": 0.003}}, "structure": {"origin_choice": 2, "cell": {"a": 4.053, "c": 8.082}, "sites": [["Ca", "2c", 0.25, 0.25, 0.3492], ["Ru", "2a", 0.75, 0.25, 0], ["As", "2c", 0.25, 0.25, 0.8367], ["F", "2b", 0.75, 0.25, 0.5]], "relaxed_in": "r²SCAN", "starting_structure": "a calculated one, made by putting other elements into a structure from the Materials Project or the Crystallography Open Database and relaxing it with the learned potential PET-OMat"}, "ground_state": {"method": "r²SCAN", "program": "our DFT code", "energy_above_hull_meV_per_atom": 0, "magnetic_order": "none"}, "notes_on_the_results": {"notes": ["Within 1.5 eV of the Fermi level the density of states, per eV and atom and averaged over about 0.1 eV, is highest (0.94) at −1.05 eV. It stays above half of that from −1.58 to −0.38 eV, which reaches beyond those 1.5 eV. Within 1.5 eV of the Fermi level it is lowest (0.12) at +0.40 eV."]}, "run_times": {"this_property": ["Our DFT code, r²SCAN single point with density of states, 2 runs (8 atoms, 405 k-points, 2,048-point k-mesh for the density of states): 37 to 41 s each on 4 vCPUs (AMD EPYC).", "Of these, the runs added for the analysis of the shells (methods run: r²SCAN) used 2.5 vCPU-minutes.", "Of these, the runs added for the analysis of the Fermi level (methods run: r²SCAN) used 2.7 vCPU-minutes.", "A calculation may also rest on runs that weren't added for it."]}}